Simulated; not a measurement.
{"formula": "Cu3VS4", "space_group": "P-43m", "property": "the gap in a hybrid that is tuned to an exact condition in this crystal", "method": {"name": "an optimally tuned hybrid, starting from the crystal as relaxed in r²SCAN", "program": "Our DFT code; Quantum ESPRESSO 7.5 and the patched development version 8.0dev_s227 for the tuning; Wannier90 4.0.3", "run_in": "an optimally tuned hybrid with spin–orbit coupling", "in_general": "It is a PBE-based variant of Wing et al.'s hybrid (arXiv:2012.03278). Exact exchange has a share 1/ε∞ at long range. At short range it is tuned until removing an electron from a valence Wannier function costs its level's depth. Elements beyond Ni bring spin–orbit coupling. On 16 simple solids' measured cells, ours missed measured gaps by 0.13 eV on average, 0.4 at worst, allowing for omitted zero-point motion. Quantum ESPRESSO gives the energies, Wannier90 the function, pydefect the images' term and our DFT code the bands. Our own scripts find the share and the function's level and spread, and take spin–orbit coupling and off-mesh edges from a simpler hybrid.", "caveats": ["With r²SCAN's permittivity in place of a hybrid's, this version's gaps lay 0.1 eV under the published method's on average in 16 solids, and 0.3 eV under at most."]}, "notes": ["The crystal as relaxed in r²SCAN was calculated, with no atom moved, in a hybrid based on PBE whose share of exact exchange changes smoothly with the distance between electrons, from one value to another, and is half-way at 1.3 Å. That distance, set by a range parameter of 0.2 per bohr, is held fixed. Quantum ESPRESSO and Wannier90 tuned the share, and our DFT code gave the bands."], "caution": "Some of these results are doubtful; see the notes after them.", "values": {"band_gap_by_the_optimally_tuned_hybrid_in_eV": 2.18, "excess_of_the_least_direct_gap_over_the_band_gap_by_the_optimally_tuned_hybrid_in_eV": 0.37, "tuned_share_of_exact_exchange_at_short_range_in_%": 21.2, "spread_of_the_Wannier_function_that_it's_tuned_on_in_Å²": 0.68}, "structure": {"cell": {"a": 5.377}, "sites": [["Cu", "3c", 0, 0.5, 0.5], ["V", "1b", 0.5, 0.5, 0.5], ["S", "4e", 0.2634, 0.2634, 0.2634]], "relaxed_in": "r²SCAN", "starting_structure": "a measured one from the Crystallography Open Database"}, "notes_on_the_results": {"notes": ["At long range the share is 14.6%, the inverse of the electronic permittivity, which by perturbation theory in r²SCAN is 6.83.", "The share at short range was tuned on a Wannier function of the topmost isolated valence bands (27 per formula unit). Of the functions nearest to Cu, which make up 43% of the levels near the valence top, it had the highest mean level in a first trial. Its centre is at Cu, and its spread is 0.68 Å². The functions nearest to S make up 57%, and tuning on one of them could move the gap by a few tenths of an eV or more.", "In exact theory, taking an electron out of the highest filled level costs just that level's depth. A solid's bands are too spread out to show whether a hybrid obeys this, so it is asked of the function. In a cell of 64 atoms, with 0.28 eV added for the hole's periodic images, taking the electron out cost 0.02 eV more than the depth at a share of 21%, and 0.31 eV less than the depth at a share of 26%. A straight line through those gives the tuned share, 21.2%. An error of a tenth in the images' term would move that by 0.4 points.", "Band gap in the tuned hybrid, with spin–orbit coupling: 2.18 eV, indirect, from R to X. The least direct gap is 2.55 eV, at a point near k = (0.5, 0.5, 0.16). Without the coupling the band gap is 2.21 eV. Here k is in the reciprocal axes of the conventional cell."]}, "run_times": {"this_calculation": ["Our DFT code, r²SCAN DFPT permittivity and Born charges with their ground state (8 atoms, 5×5×5 k-mesh, 6×6×6 k-mesh for the field's response in a reduced basis): 2.0 min on 4 vCPUs (Intel Xeon).", "pydefect, image-charge correction: 2 s on 4 vCPUs (AMD EPYC).", "Our DFT code, PBE-based global hybrid single point with band energies (8 atoms, 5×5×5 k-mesh, bands at 5 k-points): 71 s on 16 vCPUs (Intel Xeon).", "Our DFT code, range-separated hybrid single point (8 atoms, 5×5×5 k-mesh): 14 s on 16 vCPUs (AMD EPYC).", "Our DFT code, r²SCAN+SOC single point with band energies (8 atoms, 54 k-points, with a search for the band edges over many further k-points): 33 s on 16 vCPUs (AMD EPYC).", "Our DFT code, PBE-based global hybrid+SOC single point with band energies (8 atoms, 5×5×5 k-mesh, bands at 3 k-points): 2.9 min on 16 vCPUs (AMD EPYC)."]}}